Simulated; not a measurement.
{"formula": "BiRhCl6", "space_group": "C2", "property": "spin–orbit splittings at the band edges", "method": {"name": "r²SCAN with spin–orbit coupling", "program": "dft", "known_error": "In our tests on 11 semiconductors with no atom heavier than tellurium, r²SCAN's split-off energies were typically 5% under the measured ones (in Carrier and Wei, arXiv:cond-mat/0403409), while its gaps are usually too narrow, and its spin splittings have had only one test against measurement (Sakano et al., arXiv:1205.3005)."}, "notes": ["The bands, and so the gap, were made self-consistent with spin–orbit coupling, with no atom moved.", "Coordinates of k are in the reciprocal axes of the conventional cell.", "The remaining notes are on the crystal's structure and ground state.", "In our tests on compounds of Rh, Ir, Pd, Pt or Au with oxygen or a halogen, the gap in r²SCAN+rVV10 was typically 30 to 50% narrower than HSE06's, which may itself be too wide."], "values": {"r²SCAN_gap_without_the_coupling_eV": 1.63, "r²SCAN_gap_with_the_coupling_eV": 1.57, "valence_top_at": "near k = (0, 0.17, 0.5)", "conduction_bottom_at": "zone-boundary point k = (0, 1, 0.5)", "valence_spin_splitting_meV": 46, "valence_spin_splitting_coefficient_α_eV_Å": 0.26, "conduction_spin_splitting_meV": 0, "conduction_spin_splitting_coefficient_α_eV_Å": "under 0.05"}, "structure": {"cell": {"a": 6.492, "b": 11.28, "c": 6.155, "beta": 110.61}, "sites": [["Bi", "2a", 0, 0, 0], ["Rh", "2a", 0, 0.332, 0], ["Cl", "4c", 0.2179, 0.3288, 0.7652], ["Cl", "4c", 0.2229, 0.4792, 0.2448], ["Cl", "4c", 0.2283, 0.1882, 0.2482]], "relaxed_in": "r²SCAN+rVV10", "starting_structure": "a calculated one from the Open Quantum Materials Database"}, "ground_state": {"method": "r²SCAN+rVV10", "program": "dft", "energy_above_hull_meV_per_atom": 40, "magnetic_order": "none"}, "notes_on_the_results": {"notes": ["Without the coupling, neither edge is a threefold level that lies clear of the other bands, so no split-off energy is given.", "Spins at the valence edge: the band's two branches lie 46 meV apart. The edge lies 0.093 Å⁻¹ from the zone-boundary point k = (0, 0, 0.5), where time reversal makes them meet, and 14 meV higher than the band there. Near that point they part by 2αk, with a linear coefficient α of 0.26 eV Å roughly across [1 0 3] and next to nothing along it. The spins point towards the point or away from it, in a radial pattern. Their component along any one axis makes up at most 55% of their squared length, with each direction of k weighted by its splitting squared. Rashba's pattern makes up 0% of the spins' squared length, with the same weights.", "Spins at the conduction edge: the band's two branches lie within 1 meV of each other. Near the zone-boundary point k = (0, 1, 0.5) they have no splitting that is linear in k, or one with a coefficient under 0.05 eV Å. The fit gives about 0.017, which is too small to be resolved here."]}, "run_times": {"this_property": ["r²SCAN single point, 2 runs (8 atoms): 10 s (40 k-points) and 20 s (192 k-points) on 4 vCPUs (Intel Xeon).", "r²SCAN single point with band energies, 2 runs (8 atoms, 40 k-points): 17 s (bands at 29 k-points) and 19 s (bands at 112 k-points) on 4 vCPUs (Intel Xeon).", "r²SCAN+SOC single point with band energies (8 atoms, 40 k-points, with a search for the band edges over many further k-points): 21 s on 16 vCPUs (Intel Xeon).", "Together these used 10 vCPU-minutes."]}}